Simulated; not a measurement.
{"formula": "TaMo2Se4S2", "space_group": "R3m", "property": "magnetic ground state among collinear orders", "method": {"name": "r²SCAN+rVV10", "program": "dft", "known_error": "On metals with no moment on V to Ni or in an f shell in our tests, it told rightly whether a magnet has a net moment or is an antiferromagnet in 4 of 7, gave moments to 7 of 18 that have no magnetic order, and made weak magnets' moments several times too large. Its competing phases and elements may have used any of our builds. Put on one zero, their energies agreed within 0.13 meV per atom in nine of ten, but about one magnetic run in fifty ended in another state."}, "notes": ["The moments are spins alone, and a site's is that within a sphere whose radius is about 0.4 of its atom's shortest bond.", "The values with spin–orbit coupling rest on a further run, with no atom moved and the spins started along c. All the others leave it out."], "caution": "Some of these results are doubtful; see the notes after them.", "values": {"magnetic_order": "ferromagnetic", "kind_of_order_is_decided_in_this_method": false, "net_moment_μB_per_formula_unit": 0.58, "magnetisation_T": 0.037, "site_moments_μB": {"Ta": 0.26}, "spin_polarisation_at_fermi_level_percent": -46, "with_spin_orbit": {"sizes_of_spin_moments_μB": {"Ta": 0.25}, "net_spin_moment_μB_per_formula_unit": 0.57}, "without_it_on_the_same_k_points": {"sizes_of_spin_moments_μB": {"Ta": 0.3}, "net_spin_moment_μB_per_formula_unit": 0.67}}, "structure": {"cell": {"a": 3.314, "c": 57.361}, "sites": [["Ta", "3a", 0, 0, 0], ["Mo", "3a", 0, 0, 0.2238], ["Mo", "3a", 0, 0, 0.444], ["Se", "3a", 0, 0, 0.0818], ["Se", "3a", 0, 0, 0.1394], ["Se", "3a", 0, 0, 0.5283], ["Se", "3a", 0, 0, 0.5859], ["S", "3a", 0, 0, 0.3062], ["S", "3a", 0, 0, 0.3605]], "relaxed_in": "r²SCAN+rVV10", "starting_structure": "a calculated one from the Alexandria database"}, "ground_state": {"method": "r²SCAN+rVV10", "program": "dft", "energy_above_hull_meV_per_atom": 0}, "notes_on_the_results": {"notes": ["The polarisation is averaged over about 0.1 eV, and is negative since it favours the minority spin.", "The crystal's relaxation moved far from the starting structure.", "The crystal's relaxation began in space group P3m1 with 9 atoms in the primitive cell, and didn't keep that symmetry.", "The magnetic order is undecided, since the lowest states are too close to rank with confidence. One of them has opposed spins and no net moment, and the values are for another. DFT often gives a metal weak moments that the real one lacks, so this one's may not be real.", "No state is clearly lower than this one, of those found from 16 collinear starts. With the two compared states relaxed and with the full k-points, the best other state, in which the share of Ta–Ta pairs that are opposed is all at 19.22 Å, lies 0.2 meV per Ta higher. One rougher run, whose opposed spins are slight within the atomic spheres, ended 2.1 meV per Ta above parallel spins, and isn't counted among the other states.", "The starting structure's symmetry leaves electrons in a partly filled degenerate level, so strains that split it were tried too, and led to this state.", "Parallel spins gain 88 meV per Ta on leaving the crystal's symmetry, under which the electrons share a degenerate level's orbitals equally. That comes from filling some of those orbitals rather than others, together with the distortion, and mostly from the filling if the atoms hardly move."]}}